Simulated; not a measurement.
{"formula": "Sr2SnN2", "space_group": "Cmce", "property": "lattice thermal conductivity", "of": {"temperature_K": 600}, "method": {"name": "the phonons' Boltzmann equation with three-phonon, four-phonon and isotope scattering but none by electrons, and wave-like tunnelling between branches, on forces from r²SCAN", "program": "The DFT code, phono3py 4.13 and FourPhonon 1.3, with our own scripts for the force constants", "known_error": "In our test of r²SCAN near 300 K on 7 crystals with such strongly damped phonons, it was typically a factor of 1.4 from the measured value, and mostly too low. None of those was a metal or a magnet, or held hydrogen."}, "notes": ["The crystal is taken as perfectly ordered, and any mixing of its elements on one kind of site, as in a solid solution, would usually lower the conductivity, and greatly if their masses differ widely.", "The conductivity is a mean over directions, for the perfect lattice as it is at 0 K, whether or not that survives to this temperature.", "The force constants were fitted to the forces in 70 randomly displaced supercells, without the long-range forces of Born charges, which need a gap.", "In r²SCAN the crystal has no gap, or one of under 0.1 eV. Heat that electrons carry, which is most of a good metal's, is left out, and so is their scattering of phonons. In our test, InAs, InSb and black phosphorus, whose calculated gaps are under 0.1 eV, came within 13% of their measured conductivities. Cu, TiC and θ-TaN came within 15% of the lattice's part in published calculations that have that scattering, but W was 4 times as high. Al was about 2 to 3.5 times as high as published even without it. TiN, HfN, TaC and NbC, which were checked for their high values, were 4 to 9 times as high as published lattice parts.", "The strongest bonds set the cubic forces' share, which says little of a loosely held atom.", "The carriers' medians are weighted by the heat that each mode carries, and that of the free path needn't be the product of the other two. These medians follow whichever modes still carry the heat, so more scattering can raise them.", "Branches are counted from the lowest at each wavevector.", "The phonons' mesh has 270 wavevectors, and a listed mode's share of the heat is that of all its equivalent wavevectors together. The modes nearest Γ also stand for the longer waves that the mesh misses, so their shares, and those of the lowest frequencies, depend on the mesh.", "Tunnelling between branches is in the conductivity, and is left out of the shares of the heat and of the medians.", "An element's sites are numbered in the order in which the structure lists them.", "The heat capacity and the diffusivity too are the vibrations' alone.", "The supercells' electrons are smeared by 0.2 eV, which weakens any anomaly that comes from the Fermi surface.", "Wavevectors q are in the reciprocal axes of the conventional cell.", "The values leave out spin–orbit coupling."], "caution": "Some of these results are doubtful; see the notes after them.", "structure": {"cell": {"a": 5.435, "b": 11.75, "c": 12.643}, "sites": [["Sr", "8f", 0, 0.0422, 0.1403], ["Sr", "8f", 0, 0.1414, 0.55], ["Sn", "8f", 0, 0.2433, 0.3153], ["N", "8f", 0, 0.0708, 0.3586], ["N", "8f", 0, 0.1553, 0.949]], "relaxed_in": "r²SCAN", "starting_structure": "a guess, made by putting other elements into another crystal's structure, and relaxing or resizing it with learned potentials"}, "values": {"conductivity_W_per_m_K": 1.9, "conductivity_by_axis_W_per_m_K": {"a": 2.2, "b": 1.9, "c": 1.5}, "isotopically_pure_conductivity_W_per_m_K": 1.9, "conductivity_in_100_nm_grains_W_per_m_K": 1.5, "conductivity_by_axis_within_one_100_nm_grain_W_per_m_K": {"a": 1.7, "b": 1.4, "c": 1.3}, "frequency_below_which_heat_is_carried_in_100_nm_grains_cm-1": {"50%": 57, "90%": 144}, "percent_of_heat_by_the_lowest_three_branches_in_100_nm_grains": 56, "lattice_thermal_diffusivity_mm2_per_s": 0.95, "isochoric_heat_capacity_MJ_per_m3_K": 1.98, "heat_carriers": {"median_free_path_nm": 17, "median_speed_km_per_s": 2.6, "median_lifetime_ps": 6.4, "percent_of_heat_capacity_that_carries_half_the_heat": 0.71}, "frequency_below_which_heat_is_carried_cm-1": {"50%": 48, "90%": 131}, "percent_of_heat_by_frequency_cm-1": {"0 to 20": 13, "20 to 40": 25, "40 to 60": 25, "60 to 80": 14, "80 to 100": 5, "100 to 120": 4, "120 to 140": 4, "140 to 160": 2, "160 to 180": 1, "180 to 200": 0, "over 200": 5}, "percent_of_heat_by_branch": {"1": 20, "2": 29, "3": 15, "4": 5, "5": 9, "6": 1, "7 to 60": 21}, "modes_that_carry_the_most_heat": [{"branch": 2, "at": "q = (0, 1/5, 0)", "equivalent_wavevectors": 2, "frequency_cm-1": 16, "speed_km_per_s": 2.8, "lifetime_ps": 110, "percent_of_heat": 5.3}, {"branch": 1, "at": "q = (1/9, 0, 0)", "equivalent_wavevectors": 2, "frequency_cm-1": 19, "speed_km_per_s": 2.8, "lifetime_ps": 68, "percent_of_heat": 4.5}, {"branch": 5, "at": "q = (1/9, 1/5, 1/3)", "equivalent_wavevectors": 8, "frequency_cm-1": 58, "speed_km_per_s": 4.0, "lifetime_ps": 7.5, "percent_of_heat": 3.5}, {"branch": 3, "at": "q = (1/9, 1/5, 0)", "equivalent_wavevectors": 4, "frequency_cm-1": 42, "speed_km_per_s": 4.6, "lifetime_ps": 12, "percent_of_heat": 3.5}, {"branch": 2, "at": "q = (1/9, 0, 0)", "equivalent_wavevectors": 2, "frequency_cm-1": 20, "speed_km_per_s": 2.8, "lifetime_ps": 37, "percent_of_heat": 2.5}, {"branch": 2, "at": "q = (0, 0, 1/3)", "equivalent_wavevectors": 2, "frequency_cm-1": 25, "speed_km_per_s": 2.8, "lifetime_ps": 25, "percent_of_heat": 2.3}, {"branch": 1, "at": "q = (0, 1/5, 1/3)", "equivalent_wavevectors": 4, "frequency_cm-1": 30, "speed_km_per_s": 2.7, "lifetime_ps": 14, "percent_of_heat": 2.1}, {"branch": 2, "at": "q = (0, 1/5, 1/3)", "equivalent_wavevectors": 4, "frequency_cm-1": 30, "speed_km_per_s": 2.7, "lifetime_ps": 14, "percent_of_heat": 2.1}], "heat_capacity_weighted_anharmonic_linewidth_percent_of_frequency": 4.5, "cubic_forces_at_classical_thermal_displacements_percent_of_harmonic": 27, "four_phonon_percent_of_heat_carrying_phonons_scattering": 13, "tunnelling_percent_of_conductivity": 15}, "ground_state": {"method": "r²SCAN", "program": "dft", "energy_above_hull_meV_per_atom": 5, "magnetic_order": "none"}, "notes_on_the_results": {"notes": ["The conductivity would be 15% higher without four-phonon scattering, and 1% lower in the relaxation-time approximation.", "Our own correction for the longest sound waves, which phono3py's mesh samples poorly, gives 13% of the conductivity.", "The grains' walls are taken to scatter every phonon. The conductivity in grains includes 0.28 W/(m K) of tunnelling, which was calculated again with the walls' scattering added to the modes' widths. The values by axis within one grain include tunnelling.", "Tunnelling isn't calculated again for the mean values without four-phonon scattering and with one isotope of each element, but is held at 0.28 W/(m K).", "By the fitted force constants, the lowest optical mode at Γ is 59 cm⁻¹, moving the atoms mostly along b, with 77% of its kinetic energy on Sr (39% on Sr2 and 38% on Sr1) and 19% on Sn; and the lowest mode of the waves that double the cell, at q = (0, 0, 1/2), is 37 cm⁻¹, moving the atoms mostly along b, with 58% of its kinetic energy on Sr (31% on Sr2 and 27% on Sr1) and 35% on Sn. Under 40 cm⁻¹ the fit can be off by tens of cm⁻¹, and can hide a weak instability. A mode can be low because its atoms are heavy, so these shares needn't show which atom is held most loosely.", "At 600 K its phonons are strongly damped. Heat then also shifts their frequencies, which is left out, and can change the value by a third or more.", "A separate calculation of its harmonic spectrum, by frozen waves, found no imaginary mode at its own wavevectors.", "The remaining notes are on the crystal's structure and ground state.", "The crystal lies 5 meV per atom above another structure of this formula, one built by analogy with a form of Sr₂GeN₂, in space group P4_2/mbc.", "The ground state's bands, in r²SCAN, touch or overlap only slightly, and that functional can close a real gap."]}, "run_times": {"this_property": ["Drawing of randomly displaced supercells: 2 s on 4 vCPUs (AMD EPYC).", "r²SCAN single point, 74 runs: from 20 s (60 atoms, 18 k-points) to 3.2 min (100 atoms, 36 k-points) on 16 vCPUs, summing to 66 min.", "phono3py and FourPhonon, phonon Boltzmann transport with three-phonon scattering and randomly sampled four-phonon processes, after a fit of force constants to given forces (20 atoms, 270 three-phonon q-points): 6.9 min on 16 vCPUs (AMD EPYC).", "Together these used 19 vCPU-hours."]}}